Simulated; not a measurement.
{"formula": "Mg2TiAl5", "space_group": "I4/mmm", "property": "optical response and colour of a metal", "method": {"name": "r²SCAN", "program": "dft", "known_error": "In our tests on 21 metals, its reflectance near 633 nm missed the measured one by 4 percentage points in the median, but by 19 to 28 in copper, TiN and AuAl₂, and in an earlier test by 38 in VN."}, "notes": ["The spectrum is that of independent particles, without local fields or spin–orbit coupling. The free electrons' damping isn't calculated, but taken as 0.1 eV. The transitions between bands are smeared by 0.1 eV, and their lifetimes, which would smooth peaks and dips, are left out.", "A reflectance is a flat surface's at normal incidence, and the colour is that of its mirror reflection in daylight. They and ε are means over polarisations. The film is free-standing and has that mean ε, and the sunlight is AM1.5G. The sphere is far smaller than the wavelength, and a value for a range is a mean over photon energy. The dip is the lowest clear local minimum from 390 to 750 nm, and its place is only rough.", "The lowest plasmon is taken as the first energy at which ε₁ rises through zero with an ε₂ under 2, or under 5 if that zero is sharp. The strongest peak of energy loss can lie far higher. Over 8 eV ε₁ often grazes zero, so the plasmon can be many eV wide, and another zero could have counted. Its energy hasn't been tested against measurement."], "structure": {"cell": {"a": 3.966, "c": 17.279}, "sites": [["Mg", "4e", 0, 0, 0.2504], ["Ti", "2a", 0, 0, 0], ["Al", "2b", 0, 0, 0.5], ["Al", "8g", 0, 0.5, 0.1177]], "relaxed_in": "r²SCAN", "starting_structure": "a calculated one from the Alexandria database"}, "values": {"unscreened_plasma_energy_of_free_electrons_eV": 4.58, "least_unscreened_plasma_energy_over_polarisations_eV": 4.24, "polarisation_of_plasmon_and_onset": "across c", "lowest_plasmon_eV": 15.05, "interband_onset_eV": null, "reflectance_percent": {"450 nm": 64, "550 nm": 62, "633 nm": 64, "650 nm": 64}, "permittivity_at_633_nm": {"ε1": -4.0, "ε2": 35}, "dip_in_reflectance": {"wavelength_nm": 540, "reflectance_percent": 61}, "interband_ε2": {"0.5 eV": 57, "0.75 eV": 44, "1 eV": 41, "1.25 eV": 47, "1.5 eV": 47, "2 eV": 33, "3 eV": 25, "5 eV": 4.8}, "plasmonic_quality_−ε1/ε2_at_633_nm": 0.12, "colour_CIELAB": {"L*": 83, "a*": 2, "b*": -1, "C*": 2}, "sunlight_absorbed_by_an_opaque_piece_percent": 35, "daylight_through_a_10_nm_film_percent": 13, "width_of_hyperbolic_range_eV": 0.0, "absorption_of_a_small_sphere_in_water_um2_per_um3": {"400 to 700 nm": 8.6, "700 to 1350 nm": 3.1}, "mean_interband_ε2_from_800_to_2500_nm": 46}, "ground_state": {"method": "r²SCAN", "program": "dft", "energy_above_hull_meV_per_atom": 58, "magnetic_order": "none"}, "notes_on_the_results": {"notes": ["The free electrons' plasma energy is 4.58 eV (4.7 across c and 4.2 along c). The plasmon is given for light polarised across c, where the crystal conducts best. That polarisation's ε₁ first rises through zero at 0.90 eV, but with an ε₂ of 41 that is too damped to count as a plasmon. The lowest zero that is sharp, or has little loss, is the plasmon at 15.05 eV.", "Up to 8 eV, the mean ε₂ of the transitions between bands has a local peak of 50 at 1.4 eV. For light polarised across c, the ε₂ of the transitions between bands is already over 1 at 0.3 eV, the lowest energy that is looked at, so no onset is given. A clear window, in which it stays under 1 just above the plasmon, is looked for only where the plasmon lies under 5 eV.", "At 633 nm, depending on the polarisation, it reflects 65% across c and 62% along c, a contrast of 3 points.", "The absorption of a small sphere of it in water has no strong, clear peak between 0.5 and 5 eV, but rises to 46 μm² per μm³ by 5 eV. The sphere's plasmon needs ε₁ near −3.5 and a small ε₂.", "From 1.39 eV to 1.84 eV, ε₁ is negative for one polarisation and positive for another, and that is the widest of several such stretches. But to count as hyperbolic it has to be larger in size than ε₂ in both, and no such range is 0.05 eV wide. Within that stretch it comes nearest at 1.46 eV, where ε is 6.1 + 46i across c and −7.7 + 55i along c."]}, "run_times": {"this_property": ["r²SCAN single point with independent-particle optics (8 atoms, 512 k-points, 72 bands, k·p interpolation between the k-points): 43 s on 4 vCPUs (Intel Xeon)."]}}